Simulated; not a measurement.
{"formula": "Ti6Ge2Sb", "space_group": "P-62m", "property": "relaxed structure and formation energy", "method": {"name": "r²SCAN", "program": "dft", "known_error": "On alloys and other crystals with few anions or none in our tests, it missed measured formation enthalpies by 0.05 eV per atom and volumes by 1.5% on average. Its competing phases and elements may have used any of our builds. Put on one zero, their energies agreed within 0.13 meV per atom in nine of ten, but about one magnetic run in fifty ended in another state."}, "notes": ["The values with spin–orbit coupling rest on a further run, with no atom moved. All the others leave it out.", "The hull is built from a list of measured and predicted phases of these elements, in the same method. Most of those were relaxed by a learned potential and then loosely by DFT, which in a few left the potential's cell as it was.", "In our tests the cohesive energies of 22 transition metals missed by 0.4 eV per atom on average, and a compound carries its elements' errors in proportion.", "The states at the Fermi level are averaged over about 0.1 eV.", "A label such as Ti1 counts that element's sites, in the structure's order.", "The formation energy is relative to ω-Ti (lower in r²SCAN than its usual form), diamond Ge and rhombohedral Sb.", "Our list of phases has no other structure of this formula, so none was compared."], "values": {"formation_energy_eV_per_atom": -0.559, "energy_above_hull_meV_per_atom": 81, "cohesive_energy_eV_per_atom": 4.83, "band_gap_eV": 0.0, "states_at_fermi_level_per_eV_per_atom": 0.45, "unenhanced_sommerfeld_coefficient_mJ_per_K2_per_mol_of_atoms": 1.06, "density_g_per_cm3": 5.95, "volume_Å3_per_atom": 17.2, "magnetic_order": "none", "formation_energy_with_spin_orbit_eV_per_atom": -0.559, "band_gap_with_spin_orbit_eV": 0.0, "states_at_fermi_level_with_spin_orbit_per_eV_per_atom": 0.45, "dimensions_of_bonding": 3, "is_polar": false, "nearest_neighbours_Å": {"Ti–Ge": 2.58, "Ti–Sb": 2.64}, "neighbours": {"Ti1": "2 Ge at 2.58 Å, 2 Sb at 2.64 Å and 8 Ti (2 at 2.86, 4 at 3.12 and 2 at 3.34 Å)", "Ti2": "4 Ge at 2.79 Å, 6 Ti (2 at 2.86 and 4 at 3.12 Å) and 1 Sb at 2.89 Å", "Ge": "9 Ti (3 at 2.58 and 6 at 2.79 Å)", "Sb": "9 Ti (6 at 2.64 and 3 at 2.89 Å) [tricapped trigonal prism]"}, "shortest_distances_of_other_pairs_Å": {"Ge–Ge": 3.62, "Sb–Sb": 3.62}, "lowest_mixture_of_other_formulas": [{"formula": "Ti5Ge3", "space_group": "P6_3/mcm", "share_of_atoms": 0.533, "formation_energy_eV_per_atom": -0.75, "structure_is_from": "the Materials Project"}, {"formula": "Ti3Sb", "space_group": "Pm-3n", "share_of_atoms": 0.267, "formation_energy_eV_per_atom": -0.444, "structure_is_from": "the Materials Project"}, {"formula": "Ti6GeSb2", "space_group": "P-62m", "share_of_atoms": 0.2, "formation_energy_eV_per_atom": -0.607, "structure_is_from": "OQMD"}], "energy_above_that_mixture_meV_per_atom": 81}, "structure": {"cell": {"a": 7.029, "c": 3.618}, "sites": [["Ti", "3f", 0.2744, 0, 0], ["Ti", "3g", 0.5895, 0, 0.5], ["Ge", "2c", "1/3", "2/3", 0], ["Sb", "1b", 0, 0, 0.5]], "relaxed_in": "r²SCAN", "before_relaxation": {"source": "a guess, made by putting other elements into a known structure and scaling its cell", "space_group": "P-62m", "cell": {"a": 7.126, "c": 3.493}, "sites": [["Ti", "3f", 0.2383, 0, 0], ["Ti", "3g", 0.6314, 0, 0.5], ["Ge", "2c", "1/3", "2/3", 0], ["Sb", "1b", 0, 0, 0.5]]}}, "notes_on_the_results": {"notes": ["DFT reaches this structure both by itself and after a learned potential has taken the relaxation's first steps. No distortion of lower symmetry was looked for, except any that an order of spins or orbitals brings, so the crystal may be unstable against one.", "No lower state came from starting with parallel or opposed spins."]}, "run_times": {"relaxation_and_ground_state": ["The learned potential PET-MAD, first guess at the structure, which DFT may not use (9 atoms): 11 s on 4 vCPUs (Intel Xeon).", "r²SCAN single point, 10 runs: from 11 s (9 atoms, 250 k-points, light settings) to 34 s (18 atoms, 5×5×5 k-mesh, spin-polarised, light settings) on 4 vCPUs (AMD EPYC), summing to 3.3 min.", "r²SCAN single point, 3 runs (18 atoms, 180 k-points, spin-polarised, light settings): 30 to 43 s each on 16 vCPUs (AMD EPYC), summing to 1.8 min.", "r²SCAN relaxation, 2 runs (9 atoms): 20 s (128 k-points, 7 steps) and 25 s (297 k-points, 5 steps) on 4 vCPUs (AMD EPYC).", "r²SCAN single point with band energies (9 atoms, 396 k-points, bands at 148 k-points): 12 s on 16 vCPUs (AMD EPYC).", "r²SCAN single point with density of states (9 atoms, 128 k-points, 1,024-point k-mesh for the density of states): 17 s on 4 vCPUs (AMD EPYC).", "r²SCAN+SOC single point with density of states (9 atoms, 128 k-points, 1,024-point k-mesh for the density of states): 21 s on 16 vCPUs (AMD EPYC).", "Together these used 55 vCPU-minutes."]}}